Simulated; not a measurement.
{"formula": "Sr5Ga6O14", "space_group": "P2_1/c", "property": "point defect", "of": {"defect": "O vacancy", "site": ["O", "4e", 0.1015, 0.1816, 0.8377]}, "method": {"name": "r²SCAN supercell at one k-point, searched from several starting structures in PBEsol, corrected for its size, and set against HSE06's band edges", "program": "VASP 6.6.1, with our DFT code for the band edges and the permittivity, and pydefect 0.10.1 for the correction", "known_error": "Seven anion vacancies' levels were 0.6 eV from measured ones on average; formation energies were 0.5 eV off for Schottky and Frenkel pairs, nearly all in halides, and a like calculation of neutral oxygen vacancies was 0.8 eV off."}, "notes": ["The remaining notes are on the crystal's structure and ground state.", "The measured crystal that matches it was made under high pressure, and may be only metastable at normal pressure.", "The gap in r²SCAN is typically 20 to 30% too narrow, by our tests."], "caution": "Some of these results are doubtful; see the notes after them.", "structure": {"cell": {"a": 8.156, "b": 8.191, "c": 10.894, "beta": 92.33}, "sites": [["Sr", "2a", 0, 0, 0], ["Sr", "4e", 0.1593, 0.09, 0.469], ["Sr", "4e", 0.4083, 0.7477, 0.0026], ["Ga", "4e", 0.1043, 0.7287, 0.7394], ["Ga", "4e", 0.2688, 0.0862, 0.753], ["Ga", "4e", 0.3867, 0.0598, 0.2122], ["O", "4e", 0.1015, 0.1816, 0.8377], ["O", "4e", 0.1058, 0.7208, 0.9056], ["O", "4e", 0.1633, 0.5774, 0.1618], ["O", "4e", 0.228, 0.5819, 0.6515], ["O", "4e", 0.3369, 0.2381, 0.6387], ["O", "4e", 0.4133, 0.0586, 0.3771], ["O", "4e", 0.4243, 0.0104, 0.8654]], "relaxed_in": "r²SCAN", "starting_structure": "a measured one from the Crystallography Open Database"}, "values": {"host_band_gap_eV": 4.76, "stable_charges": [2, 0], "further_charges_may_be_stable": true, "transition_levels": [{"charges": "+2/0", "above_valence_band_eV": 2.67, "below_conduction_band_eV": 2.09}], "formation_energy_with_fermi_level_at_valence_band_top_eV": {"+2": -4.31, "+1": -1.01, "0": 1.04}, "formation_energy_with_fermi_level_in_mid_gap_eV": 0.46, "growth_for_these_energies": {"favours_the_defect": "most", "chemical_potentials_from_elements_at_0_K_eV": {"O": -3.77}, "in_equilibrium_with": ["solid Sr₂Ga₂O₅ from the Materials Project", "solid SrGa₄ from the Materials Project"]}, "opposite_growth": {"chemical_potentials_from_elements_at_0_K_eV": {"O": -1.1}, "in_equilibrium_with": ["O₂ gas at 1000 K and 1 bar"], "adds_to_formation_energy_eV": 2.67}}, "ground_state": {"method": "r²SCAN", "program": "our DFT code", "energy_above_hull_meV_per_atom": 4, "magnetic_order": "none"}, "notes_on_the_results": {"notes": ["Charges from +2 to 0 were calculated, in a supercell of 100 atoms whose images lie 11.6 Å apart. There, at one mean-value k-point, away from Γ, VASP relaxed ten defect structures with PBEsol, and then, with r²SCAN, the best at each charge that the defect held. A relaxation stops, often at its first step in the second functional, once it is predicted to gain under 4 meV more in the first or 8 meV in the second, and that gain is counted. One that runs out of steps may have up to 50 meV left. The size correction (after Kumagai and Oba) uses a static permittivity of 8.2 to 12.2 by axis. Of three sites it is on the one that is lowest at a charge of +2, by 0.36 and 0.79 eV in PBEsol. Its other charges were started only there, and on another site its levels may differ. Of the seven sites that O has, only three were calculated.", "Aligned by the mean electrostatic potential, HSE06's valence-band top lies 0.77 eV below r²SCAN's, and its conduction-band bottom 0.31 eV above r²SCAN's, whose gap is 3.68 eV with the supercell's settings. Unless it is said below, a deep level stays put while those edges move, so its depth changes by that edge's shift.", "The level (+2/0) takes more than one electron at once (negative U), and there the charge +1 lies 0.63 eV higher.", "At a charge of +2, its 2 nearest Ga (at first 1.85 to 1.89 Å away) move about 0.85 Å outwards. At a charge of 0, its 2 nearest Ga (at first 1.85 to 1.89 Å away) move about 0.3 Å inwards.", "These energies put the crystal 4 meV per atom above its competing phases of other formulas, which is within the functional's error, so it is taken as level with them, which narrows the chemical potentials' range or fixes them.", "No run was made at a negative charge, since the search stops where PBEsol shows no level of the defect's own for more electrons, so such a state isn't ruled out.", "O₂ is taken as no richer than at 1000 K and 1 bar, and all else is at 0 K. With the Fermi level less than 2.15 eV above the valence-band top its energy is below zero, so it would form until it had pushed the Fermi level back.", "HSE06 often makes so wide a gap too narrow, by a few tenths of an eV or, in the widest, by over 2 eV, so levels may lie further from one edge or both than is given, and one just inside the true gap may be missed. The edges' error also passes into the formation energies of charged states, and of those with a shallow or localised carrier."]}, "run_times": {"this_property": ["Our DFT code, r²SCAN single point (50 atoms, 18 k-points): 12 s on 16 vCPUs (AMD EPYC).", "Our DFT code, HSE06 single point with band energies (50 atoms, 8 k-points, bands at 1 k-point): 2.8 min on 32 vCPUs (AMD EPYC).", "Our DFT code, r²SCAN single point with band energies (50 atoms, 36 k-points, bands at 4 k-points): 19 s on 16 vCPUs (AMD EPYC).", "Our DFT code, r²SCAN DFPT Γ-point phonons, permittivity and Born charges with their ground state (50 atoms, 18 k-points, further k-points of its own for the field's response): 5.1 min on 16 vCPUs (AMD EPYC).", "pydefect, finite-size charge corrections, 8 runs: 2 to 3 s each on 4 vCPUs (AMD EPYC), summing to 20 s.", "Its runs, timed or not, include those on the perfect crystal, and any on an element, but not those behind its hull of competing phases."]}}